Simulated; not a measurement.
{"step": "Al(CH3CH(CH3)O)(CH3)2* → Al(CH3CH(CH3)O)(CH3)* + CH3*", "face": "Al₃Ti(110)", "about": "Part of a network of reactions for the thermal atomic layer deposition of Al3Ti on itself. The slab was cut from the crystal at rev-vdW-DF2's lattice (a = 3.833, c = 8.610 Å), and is 8.1 Å thick, with its lowest 57% of atoms held and Al outermost. In rev-vdW-DF2 it had the lowest surface energy of 23 endings of 9 low-index faces that aren't polar, each in its smallest cell, at chemical potentials midway between those of the film's equilibria with its two neighbouring solids. In rev-vdW-DF2's tests of this slab with Cl, CO and an adatom, a finer k-mesh than the energies' moved an energy of adsorption by up to 0.03 eV (1.9%), a wider cell (where the site was the same) by 0.007 eV (0.5%), and more held layers by 0.07 eV (4.5%), where the percentages are of those energies' mean size.", "method": "Plane-wave PAW DFT in our DFT code. rev-vdW-DF2 made the structures and vibrations, from starts that learned potentials proposed, and r²SCAN+rVV10, optB88-vdW and RPBE are single points on those structures. optB88-vdW is close kin to rev-vdW-DF2, so their agreement shows little, and RPBE has no dispersion, so it binds large fragments too weakly. A star marks what is adsorbed. Each fragment is alone in its cell on a clean face, where a film that grows is crowded and rough. Energies are electronic, with no zero-point energy unless they say so. The slab is Al66Ti18, with its lowest 48 atoms held, in a cell of 1.40 nm² by 27.5 Å, with a dipole correction. Its k-mesh is 2×2 shifted for structures and 3×3 shifted for energies, which are extrapolated from a Gaussian smearing of 0.2 eV. Each energy had a search for lower electronic states. rev-vdW-DF2's also tested for a magnet, and the other methods have spin only where it found one. Wavenumbers are with the slab held still, so by the reduced mass the stretch of a bond to one of its atoms is too low, by up to about half where that atom is much the lighter. Reactants and products are each at their lowest found, and apart, from runs that aren't among those timed here. Free molecules and solids were relaxed in rev-vdW-DF2 too, in cells and meshes of their own, and each method has one cutoff for them and the slab. Atoms count as bonded within 1.22 times the sum of their covalent radii plus 0.1 Å, and hollows of different stacking aren't told apart.", "search": "The learned potential PET-MAD began 18 scans and 40 guesses with the bonds half made, and refined the lowest, which it also tried at 24 other places. Another learned potential climbed from 32 copies of the lowest tops. DFT tried 3 of the lowest paths, and a lower one may exist. Moves between sites and conformers are taken to be faster than the step. One calculator jumped between all these structures, which is the likely cause of any warning on its trajectory's energy.", "known_errors": ["Against 15 barriers of small molecules on Ru, Rh, Ir and NiAl, derived from measurements (three are those of functionals that match molecular beams, one of them RPBE), the mean absolute error was 0.41 eV (46% of the mean size) in rev-vdW-DF2, 0.50 (55%) in r²SCAN+rVV10, 0.35 (39%) in optB88-vdW and 0.16 (18%) in RPBE. On average rev-vdW-DF2 put the 7 from the gas 0.56 eV (77%) too low, the 5 splittings on the surface 0.29 eV (31%) too low and the 3 recombinations 0.28 eV (22%) too high. In rev-vdW-DF2, 29 differences between them of over 0.2 eV (0.87 on average) were 58% off, and 86% had the right sign. So rev-vdW-DF2 missed our pass mark (0.2 eV and 25%, with differences under 50% off and 85% right in sign). RPBE met it. Trends between faces are barely tested. No measured case had a halogen, a precursor or a large ligand, or was on Mo or a silicide.", "In all 26 whole reactions that were checked against tabulated enthalpies (of metal halides, carbonyls and RuO₄), all four methods put the way from the gaseous precursor to the film too far uphill, by a mean 1.6 to 1.9 eV a molecule (47% to 57% of the mean size). Their spread doesn't show this error, and how it's shared among the steps is unknown.", "A random 162 steps were searched again on PET-MAD alone, about three times as hard and from another seed. In rev-vdW-DF2 its top was over 0.1 eV lower (about 14% of a typical barrier) in 24, and that much higher in 11. Only 10 of the lower ones were converged saddles that lead to the products, and those were at most 0.5 eV lower.", "As a test of the program alone, VASP made r²SCAN+rVV10 single points on the same structures for 1099 steps of smaller fragments without spin. Its barriers differed from our DFT code's by a mean 0.004 eV (0.6% of their mean size), and by at most 0.03."], "outcome": "On the lowest proposed path DFT found no saddle, and its start relaxed straight to the products. The top is no stationary point: DFT relaxed it with its reacting coordinates held where PET-MAD's path was highest, and with springs on any other bond within the adsorbate that was about to part.", "top_above_the_free_molecule_eV": {"rev-vdW-DF2": -1.86, "r²SCAN+rVV10": -2.05, "optB88-vdW": -1.9, "RPBE": -0.67, "range": "1.38 eV, 85% of their mean size (0.19 eV without RPBE)", "signs": "agree"}, "rates": {"about": "By transition-state theory, at kT/h over the highest in free energy of the top and the two sides, with no tunnelling, diffusion or count of equivalent paths. Where two fragments meet, a constant is per site, and is to be multiplied by both coverages. The adsorbate's atoms vibrate harmonically on a rigid slab, with imaginary modes and those under 50 cm⁻¹ raised to that, which understates the entropy of what is loosely bound.", "°C": [200, 300, 400], "backward": {"rev-vdW-DF2_zero_point_change_to_the_top_eV": 0.01, "rev-vdW-DF2_prefactor_over_the_top_at_300_°C_per_s": "2.9e+11", "log10_rate_constant_per_s": {"rev-vdW-DF2": [11.3, 11.3, 11.3], "r²SCAN+rVV10": [11.8, 11.7, 11.7], "optB88-vdW": [11.2, 11.2, 11.3], "RPBE": [9.4, 9.8, 10.0], "range": [2.4, 1.9, 1.7], "range_without_RPBE": [0.6, 0.5, 0.4]}}}, "in_rev-vdW-DF2": {"apart": {"Al(CH3CH(CH3)O)(CH3)*": "Al to 4 Al and 1 Ti; O to 1 Al", "CH3*": "C to 1 Al"}, "along_the_path": {"top": {"eV_against_the_top_on_the_structures_mesh": 0.0, "parting_Al1–C6_Å": 2.73, "bonded": "Al to 4 Al and 1 Ti; C to 1 Al; O to 1 Al"}, "after": {"eV_against_the_top_on_the_structures_mesh": -0.09, "parting_Al1–C6_Å": 3.25, "bonded": "Al to 4 Al and 1 Ti; C to 1 Al; O to 1 Al"}}, "at_the_top": {"bonds_to_the_slab_Å": {"Al1–Ti(s)": [2.74], "Al1–Al(s)": [2.81, 2.85, 2.89, 3.03], "C6–Al(s)": [2.06], "O20–Al(s)": [1.89]}, "own_bonds_Å": {"Al1–C2": 1.99, "C10–C14": 1.52, "C14–C16": 1.52, "Al1–O20": 1.89, "C14–O20": 1.46}, "bader_charge_e": -1.13, "bader_charges_e": {"Al1": 1.33, "C2": -0.7, "C6": -0.74, "C10": 0.02, "C14": 0.45, "C16": 0.02, "O20": -1.45}, "work_function_eV": {"clean": 4.3, "with_it": 3.9}, "d_band_centre_of_the_bonded_atoms_when_clean_eV": 1.23, "largest_move_of_a_slab_atom_Å": 0.28, "wavenumbers_cm-1": "35 44 50 74 84 94 105 119 143 158 172 193 222 242 249 283 363 409 421 454 550 568 594 614 641 667 806 901 905 922 1091 1129 1155 1178 1181 1320 1328 1351 1367 1378 1395 1397 1405 1427 1431 1444 1454 2880 2906 2913 2927 2948 2966 2977 2988 2993 2996 3010 3017 3030", "structure_Å": "Al1 0.00 0.00 1.44; C2 1.35 0.12 2.90; H3 2.30 0.52 2.50; H4 1.07 0.76 3.75; H5 1.56 -0.89 3.29; C6 -1.62 2.02 2.31; H7 -1.60 3.08 2.62; H8 -2.63 1.63 2.53; H9 -0.92 1.52 2.99; C10 -0.80 -3.24 3.32; H11 -1.17 -3.83 4.17; H12 -0.75 -3.89 2.44; H13 0.22 -2.89 3.55; C14 -1.72 -2.05 3.06; H15 -2.73 -2.43 2.80; C16 -1.84 -1.11 4.25; H17 -2.52 -0.28 4.03; H18 -0.85 -0.70 4.52; H19 -2.23 -1.67 5.11; O20 -1.26 -1.33 1.87; Ti(s) -0.02 0.11 -1.30; Al(s) -1.46 -2.00 0.12; Al(s) 1.35 2.26 -0.07; Al(s) 1.35 -2.03 -0.10; Al(s) -1.41 2.18 0.27"}}, "notes": ["Al(CH3CH(CH3)O)(CH3)2* has no energy, as it relaxed to Al(CH3CH(CH3)O)(CH3)* + CH3*.", "No barrier was sought between the gas and its adsorbed state."], "run_times": ["a search for a fragment's poses with the learned potential PET-MAD (104 atoms): 1,168 s on 16 vCPUs (Intel Xeon).", "a search for a step's saddles with the learned potential PET-MAD (104 atoms): 1,290 s on 16 vCPUs (AMD EPYC).", "rev-vdW-DF2 search for a saddle and its ends in our DFT code, with the learned potential PET-MAD choosing the steps, 2 runs (104 atoms): 139 to 1,577 s each on 16 vCPUs (AMD EPYC, Intel Xeon).", "rev-vdW-DF2 relaxation of a slab in our DFT code (84 atoms): 22 s on 16 vCPUs (AMD EPYC).", "rev-vdW-DF2 single point on a slab in our DFT code, with a search for lower electronic states, 3 runs (84 to 104 atoms): 15 to 252 s each on 16 vCPUs (AMD EPYC).", "r²SCAN+rVV10 single point on a slab in our DFT code, with a search for lower electronic states, 2 runs (84 to 104 atoms): 85 to 154 s each on 16 vCPUs (AMD EPYC).", "optB88-vdW single point on a slab in our DFT code, with a search for lower electronic states, 2 runs (84 to 104 atoms): 29 to 158 s each on 16 vCPUs (AMD EPYC, Intel Xeon).", "RPBE single point on a slab in our DFT code, with a search for lower electronic states, 2 runs (84 to 104 atoms): 21 to 39 s each on 16 vCPUs (AMD EPYC).", "searches for saddles and their ends with a learned potential, and not DFT (104 atoms): 11 s on one shared H100.", "rev-vdW-DF2 force constants of an adsorbate by finite differences in our DFT code, 4 runs (104 atoms): 374 to 604 s each on 16 vCPUs (AMD EPYC)."]}